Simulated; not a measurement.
{"formula": "LuNbO4", "space_group": "C2/c", "property": "point defect", "of": {"defect": "Ni on Nb's site"}, "method": {"name": "r²SCAN supercell at one k-point, searched from several starting structures in PBEsol, relaxed in VASP, given its energies by single points in our DFT code, corrected for its size, and set against HSE06's band edges", "program": "VASP 6.6.1 for the supercells' structures, with our DFT code for their energies, our DFT code for the band edges and the permittivity, and pydefect 0.10.1 for the correction", "known_error": "Twenty-nine levels of Ti to Cu, nearly all in tetrahedral semiconductors, were 0.2 eV from measured ones on average, but both in gaps of over 3.5 eV were 0.8 too high; formation energies were 0.5 eV off for Schottky and Frenkel pairs, nearly all in halides, and a like calculation of neutral oxygen vacancies was 0.8 eV off. All those tests but the oxygen vacancies' had VASP's energies for the supercells, and not our DFT code's. The cells weren't relaxed again in our DFT code, which would usually change the energies only slightly. A capture's relaxation and emission peak are more sensitive to that."}, "notes": ["Charges from +3 to −4 were calculated, in a supercell of 60 atoms whose images lie 9.7 Å apart. There, at one mean-value k-point, away from Γ, VASP relaxed 38 defect structures with PBEsol, and then, with r²SCAN, the best at each charge that the defect held. A relaxation stops, often at its first step in the second functional, once it is predicted to gain under 4 meV more in the first or 8 meV in the second, and that gain is counted. One that runs out of steps may have up to 50 meV left. The size correction (after Kumagai and Oba) uses a static permittivity of 14 to 30 by axis.", "The remaining notes are on the crystal's structure and ground state.", "In a wide-gap oxide of Ti, V, Nb, Ta, Mo or W, the gap in r²SCAN is typically 0 to 15% below the measured edge of absorption, by our tests."], "caution": "Some of these results are doubtful; see the notes after them.", "values": {"host_band_gap_eV": 5.23, "stable_charges": [3, 2, 0, -1, -2, -3], "further_charges_may_be_stable": true, "transition_levels": [{"charges": "+3/+2", "above_valence_band_eV": 0.1, "below_conduction_band_eV": 5.13}, {"charges": "+2/0", "above_valence_band_eV": 1.34, "below_conduction_band_eV": 3.88}, {"charges": "0/-1", "above_valence_band_eV": 1.37, "below_conduction_band_eV": 3.86}, {"charges": "-1/-2", "above_valence_band_eV": 1.82, "below_conduction_band_eV": 3.4}, {"charges": "-2/-3", "above_valence_band_eV": 3.25, "below_conduction_band_eV": 1.98}], "formation_energy_with_fermi_level_at_valence_band_top_eV": {"+3": 0.84, "+2": 0.94, "+1": 2.33, "0": 3.63, "-1": 5.0, "-2": 6.83, "-3": 10.07}, "formation_energy_with_fermi_level_in_mid_gap_eV": 1.6, "growth_for_these_energies": {"favours_the_defect": "most", "chemical_potentials_from_elements_at_0_K_eV": {"Ni": -1.24, "Nb": -8.15}, "in_equilibrium_with": ["O₂ gas at 1000 K and 1 bar", "solid Lu₂O₃ from the Materials Project", "solid NiO from the Materials Project"]}, "unpaired_electrons": {"+3": 0, "+2": 3, "0": 1, "-1": 4, "-2": 3, "-3": 2}, "capture_of_a_carrier": {"charge_before": -3, "captures": "hole", "zero_phonon_line_eV": 3.25, "relaxation_energy_eV": 0.79, "mean_phonon_energy_meV": 57, "huang_rhys_factor": 13.9, "classical_barrier_to_nonradiative_capture_eV": 1.89, "emission_peak_if_radiative_eV": 2.45, "emission_width_at_300_K_eV": 0.56}}, "structure": {"cell": {"a": 7.014, "b": 10.833, "c": 5.054, "beta": 132.17}, "sites": [["Lu", "4e", 0, 0.1282, 0.25], ["Nb", "4e", 0, 0.6097, 0.25], ["O", "8f", 0.1651, 0.2881, 0.6631], ["O", "8f", 0.2499, 0.0324, 0.793]], "relaxed_in": "r²SCAN", "starting_structure": "a calculated one from the Materials Project"}, "ground_state": {"method": "r²SCAN", "program": "our DFT code", "energy_above_hull_meV_per_atom": 0, "magnetic_order": "none"}, "notes_on_the_results": {"notes": ["Aligned by the mean electrostatic potential, HSE06's valence-band top lies 0.73 eV below r²SCAN's, and its conduction-band bottom 0.45 eV above r²SCAN's, whose gap is 4.04 eV with the supercell's settings. Unless it is said below, a deep level stays put while those edges move, so its depth changes by that edge's shift.", "The formation energies and levels are from single points in our DFT code with r²SCAN, at the same k-point, on the structures that VASP relaxed: the perfect cell's and the defect's at charges of +3, +2, +1, 0, −1, −2 and −3. The elements' energies are our DFT code's too, as the chemical potentials are. The structures, the spins, the orbitals that decide which states count and the relaxation that follows a capture are VASP's. So are r²SCAN's own gap and band edges above, and the energy by which the perfect crystal traps a carrier, which therefore compares only roughly with the energies here. Any other structure's energy is VASP's, plus the two codes' difference at the nearest of those charges.", "The level (+2/0) takes more than one electron at once, but there the charge +1 lies 0.05 eV higher, so near that a negative U isn't shown.", "At a charge of −3, with two unpaired electrons and 87% of the atoms' spin on one Ni, it has 4 O at 1.96 to 2.02 Å, where Nb had 4 O at 1.86 to 1.92 Å. At a charge of −2, with three unpaired electrons and 69% of the atoms' spin on one Ni, it has 4 O at 1.86 to 1.93 Å, where Nb had 4 O at 1.86 to 1.92 Å. At a charge of −1, with four unpaired electrons and 54% of the atoms' spin on one Ni, it has 4 O at 1.80 to 1.91 Å, where Nb had 4 O at 1.86 to 1.92 Å. At a charge of 0, with one unpaired electron and 43% of the atoms' spin on one Ni, it has 5 O at 1.78 to 2.03 Å, where Nb had 4 O at 1.86 to 1.92 Å. At a charge of +2, with three unpaired electrons and 62% of the atoms' spin on one Ni and one O, it has 5 O at 1.76 to 1.91 Å, where Nb had 4 O at 1.86 to 1.92 Å (of which 1 O is now 2.64 Å away), and lies 1.0 Å off the site, and one O atom has moved 1.8 Å off its site.", "At a charge of +1 it or the atoms near it can rearrange, but the best such structure that was found misses being stable by 0.05 eV where it comes nearest: it has 6 O at 1.85 to 1.95 Å, where Nb had 4 O at 1.86 to 1.92 Å, and lies 0.6 Å off the site, and 2 O atoms have moved 0.8 Å towards the defect's site.", "At a charge of −3 the defect can capture a hole from the valence-band top, which frees 3.25 eV. The atoms then move, by 2.5 amu^½ Å in mass-weighted distance, and give 0.79 eV to phonons, so the emission peaks at 2.45 eV. Of that relaxation, 0.27 eV is the correction for the cell's size, mostly for the ions' polarisation beyond it. The motion and its forces are only those within the cell. By the forces that set off that motion, the phonons' mean energy is 57 meV, and so the Huang–Rhys factor is 14. That makes the band 0.50 eV wide at half its height in the cold, and 0.56 eV at 300 K. The two states' parabolas cross 1.9 eV up, which is the classical barrier to capture without light. Any error in HSE06's gap passes into these energies. Stiff modes rule the phonons' mean energy, so the Huang–Rhys factor is a lower bound. This isn't the light of a transition within Ni's own d or f shells, which wasn't calculated. The hole is taken from its band's edge, though by this method it first traps itself in this crystal, by 0.30 eV, which would lower the zero-phonon line by as much. In our tests in GaN, this method's emission peaks were 0.15 to 0.9 eV too low.", "Where Ni has a partly filled d or f shell, its levels are less sure, since r²SCAN misplaces such a shell. That near the valence-band top, and at so high a charge, (+3/+2) may not lie in the gap at all, given the error of the correction for the cell's size.", "O₂ is taken as no richer than at 1000 K and 1 bar, and all else is at 0 K. With the Fermi level less than 1.87 eV below the conduction-band bottom its energy is below zero, so it would form until it had pushed the Fermi level back.", "The level (+3/+2) lies inside r²SCAN's own valence band, and would leave the gap if it moved with that edge to HSE06's. By this method, the last hole at a charge of +3 is bound hardly more deeply, if at all, than one that traps itself in the perfect crystal, which gains 0.30 eV with its self-interaction avoided. So it may belong or pass to the host, and that charge may not be stable. Its structure at a charge of +3 isn't described here, and may differ by bonds that are broken or made. Only the nearest neighbours are listed, so longer bonds may be left out. In such a compound of Nb, HSE06's gap may be too wide as well as too narrow, and the levels' depths err with it. The edges' error also passes into the formation energies of charged states, and of those with a shallow or localised carrier."]}, "run_times": {"this_property": ["Our DFT code, r²SCAN single point, 9 runs: from 7 s (12 atoms, 75 k-points) to 2.3 min (60 atoms, 1 k-point, spin-polarised) on 4 vCPUs, summing to 8.6 min.", "Our DFT code, HSE06 single point with band energies (12 atoms, 45 k-points, bands at 6 k-points): 54 s on 16 vCPUs (AMD EPYC).", "Our DFT code, r²SCAN single point with band energies (12 atoms, 128 k-points, bands at 4 k-points): 8 s on 4 vCPUs (AMD EPYC).", "Our DFT code, r²SCAN DFPT Γ-point phonons, permittivity and Born charges with their ground state (12 atoms, 75 k-points, further k-points of its own for the field's response): 22 s on 16 vCPUs (AMD EPYC).", "pydefect, finite-size charge corrections, 47 runs: 2 to 4 s each on 4 vCPUs, summing to 1.9 min.", "Its runs, timed or not, include those on the perfect crystal, and any on an element, but not those behind its hull of competing phases."]}}